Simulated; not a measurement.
{"material": "GaN with Gd on 8.33% of the cation sites, as a (0001) film at 0% biaxial strain", "series": ["GaN with 4 X on cation sites, in a cell of 48 formula units, as a film at 0% strain: the element X changes", "GaN with n Gd on cation sites, in a cell of 48 formula units, as a film at 0% strain: the number n changes", "GaN with 4 Gd on cation sites, in a cell of 48 formula units, as a film: the strain changes"], "method": "Plane-wave PAW DFT in our DFT code, with static nuclei, in a neutral periodic cell of 48 formula units, Ga44Gd4N48. Structures were searched with the learned potential PET-MAD, which also proposed the steps, and relaxed on r²SCAN+rVV10's forces at the k-point (¼, ¼, ¼). Values in r²SCAN, PBEsol and LDA are each relaxed again in that functional, on its own lattice, and HSE06's are single points on the r²SCAN+rVV10 structures. Energies, gaps and charges are taken on four k-points that include Γ, after a search for lower electronic states, which also tries spin in the main method, and in the others if the gap is narrow. A gap is between the last filled and the first empty level there, a defect's included. The smooth cutoff is centred at 570 eV, or 510 eV in HSE06. The film is a bulk cell with no surfaces, whose plane is held at this strain from the same composition's stress-free wurtzite phase (positive is tensile). Its height is free. The cations are in one fixed quasi-random arrangement. The 4f shell of Gd is held in the core. Coordinations are Hoppe's effective ones, with their weighted bond lengths. The layered structure is the wurtzite's own cell, relaxed with each column's mean buckling held at zero, so it needn't be a minimum. Two cells' levels are lined up by the mean electrostatic potential at their N atoms. There is no vibrational, surface or interface energy.", "known_errors": ["The checks against measurements give mean differences, for r²SCAN+rVV10 unless another method is named. Our marks were set beforehand. A value's is in brackets, and changes between compositions or stresses have to be within 50% of their size, with 80% going the right way.", "The lattice constant a, against AlScN and GaScN films: 0.8% off on 13 values (mark 1%); the changes are 31% off; 9 of 9 go the right way. This met our marks.", "The ratio c/a, against AlScN, AlBN, GaScN and ZnMgO films: 0.9% off on 20 values (mark 1.5%); the changes are 33% off; 12 of 12 go the right way. This met our marks.", "The HSE06 gap, against AlScN, AlBN, AlYN and ZnMgO films: 12% off on 13 values (mark 10%); the changes are 39% off; 7 of 8 go the right way. This missed our marks.", "The dopant's share past which rock salt is lower than wurtzite, against where it first appears in films: 33% off on 4 values (mark 25%). This missed our marks. It's 49% against 35 to 40% in AlScN, 37% against 58% in ZnMgO, and 19% against 30% in AlCrN.", "Other dopants weren't checked, nor the effects of vacancies or strain.", "VASP's r²SCAN+rVV10 differs by 1% on 7 energies (of 339 meV per formula unit on average).", "In undoped crystals, on 33 energies (of 350 meV per formula unit on average), the differences from the RPA are 3% for r²SCAN+rVV10, 5% for r²SCAN, 9% for PBEsol, 6% for LDA and 4% for HSE06.", "A doped cell's stress-free phases are searched twice, the second time harder. So a lower form may remain.", "Another quasi-random arrangement of the dopants changed 36 energies between phases by 5% on average, and 27 meV per formula unit at most."], "energy_over_the_wurtzite_phase_meV_per_formula_unit": {"layered hexagonal (held flat)": {"r²SCAN+rVV10": 513.3, "r²SCAN": 503.6, "PBEsol": 485.7, "LDA": 511.2, "HSE06": 511.2, "methods_agree_on_the_sign": "yes"}}, "lowest_of_these": {"r²SCAN+rVV10": "wurtzite", "r²SCAN": "wurtzite", "PBEsol": "wurtzite", "LDA": "wurtzite", "HSE06": "wurtzite"}, "changes": {"from": "GaN with Gd on 8.33% of the cation sites, stress-free", "the layered hexagonal (held flat) phase's energy over the wurtzite phase's, in meV per formula unit": {"r²SCAN+rVV10": 90.4, "r²SCAN": 75.0, "PBEsol": 88.2, "LDA": 98.2, "HSE06": 86.5, "methods_agree_on_the_sign": "yes"}, "the wurtzite phase's gap, in eV": {"r²SCAN+rVV10": 0.0, "r²SCAN": 0.0, "PBEsol": 0.0, "LDA": 0.0, "HSE06": 0.0, "methods_agree_on_the_sign": "too close to tell"}, "the wurtzite phase's last filled and first empty levels, in eV": {"HSE06": [0.0, 0.0]}}, "phases": {"wurtzite": {"search": "PET-MAD relaxed 17 starts, of which 17 kept this phase, and r²SCAN+rVV10 refined 1.", "r²SCAN+rVV10": {"a_A": 3.235, "c_A": 5.22, "c_over_a": 1.614, "mean_u": 0.3792, "least_and_most_buckling_of_a_column_A": [0.48, 0.69], "volume_per_cation_site_A3": 23.65, "by_element": {"Ga": {"coordination": 4.0, "bond_A": 1.953, "bader_charge_e": 1.65}, "Gd": {"coordination": 4.0, "bond_A": 2.229, "bader_charge_e": 1.91}, "N": {"coordination": 3.8, "bond_A": 1.961, "bader_charge_e": -1.67}}, "mean_stress_in_the_plane_GPa": 0.0}, "r²SCAN": {"a_A": 3.242, "c_A": 5.231}, "PBEsol": {"a_A": 3.239, "c_A": 5.228}, "LDA": {"a_A": 3.209, "c_A": 5.181}, "gap_eV": {"r²SCAN+rVV10": 2.29, "r²SCAN": 2.29, "PBEsol": 1.83, "LDA": 2.04, "HSE06": 3.18}}, "layered hexagonal (held flat)": {"r²SCAN+rVV10": {"a_A": 3.235, "c_A": 5.153, "c_over_a": 1.593, "mean_u": 0.5, "least_and_most_buckling_of_a_column_A": [0.0, 0.0], "volume_per_cation_site_A3": 23.35, "by_element": {"Ga": {"coordination": 3.1, "bond_A": 1.858, "bader_charge_e": 1.68}, "Gd": {"coordination": 4.2, "bond_A": 2.21, "bader_charge_e": 1.91}, "N": {"coordination": 2.9, "bond_A": 1.861, "bader_charge_e": -1.7}}, "mean_stress_in_the_plane_GPa": -15.8}, "r²SCAN": {"a_A": 3.242, "c_A": 5.242}, "PBEsol": {"a_A": 3.239, "c_A": 5.158}, "LDA": {"a_A": 3.209, "c_A": 5.091}, "gap_eV": {"r²SCAN+rVV10": 2.23, "r²SCAN": 2.18, "PBEsol": 1.76, "LDA": 2.02, "HSE06": 3.04}, "last_filled_and_first_empty_levels'_shifts_from_the_wurtzite_phase_eV": {"HSE06": [0.25, 0.11]}}}, "r²SCAN+rVV10_structure_of_the_wurtzite_phase": {"cell_A": [[9.705, 0.0, 0.0], [0.0, 11.206, 0.0], [0.0, 0.0, 10.44]], "fractional_positions": {"Ga": "0.9989 0.0024 0.0002; 0.1648 0.2506 0.9986; 0.0017 0.1670 0.2508; 0.1572 0.4147 0.2463; 0.9936 0.9996 0.5006; 0.1595 0.2518 0.5005; 0.9996 0.1673 0.7495; 0.1627 0.4185 0.7541; 0.9980 0.5007 0.9999; 0.1641 0.7495 0.0002; 0.0028 0.6674 0.2505; 0.1591 0.9156 0.2456; 0.9926 0.4981 0.5014; 0.1579 0.7541 0.5006; 0.0007 0.6651 0.7498; 0.1618 0.9158 0.7568; 0.3320 0.0003 0.0027; 0.5005 0.2466 0.0057; 0.3291 0.1726 0.2468; 0.5072 0.4071 0.2493; 0.5073 0.2441 0.4950; 0.3303 0.1600 0.7541; 0.3308 0.5020 0.0108; 0.4954 0.7529 0.9942; 0.3283 0.6796 0.2479; 0.5017 0.9208 0.2445; 0.5064 0.7540 0.5071; 0.3271 0.6708 0.7525; 0.5010 0.9171 0.7555; 0.6688 0.0006 0.9994; 0.8340 0.2489 0.0000; 0.6705 0.1635 0.2497; 0.8367 0.4099 0.2510; 0.6754 0.9971 0.4994; 0.8337 0.2485 0.4996; 0.6690 0.1584 0.7485; 0.8394 0.4153 0.7516; 0.6692 0.4958 0.0021; 0.8393 0.7537 0.9967; 0.8393 0.9213 0.2498; 0.6785 0.4987 0.5045; 0.8357 0.7505 0.5059; 0.6723 0.6702 0.7524; 0.8364 0.9175 0.7509", "Gd": "0.3341 0.9995 0.4929; 0.5003 0.4104 0.7500; 0.3293 0.5040 0.4781; 0.6661 0.6698 0.2463", "N": "0.0006 0.0055 0.1864; 0.1637 0.2516 0.1846; 0.9980 0.1635 0.4395; 0.1382 0.4072 0.4296; 0.0004 0.0019 0.6895; 0.1674 0.2506 0.6907; 0.9997 0.1673 0.9370; 0.1660 0.4178 0.9436; 0.9959 0.5020 0.1868; 0.1626 0.7504 0.1860; 0.9975 0.6629 0.4399; 0.1415 0.9106 0.4298; 0.0002 0.4992 0.6897; 0.1623 0.7533 0.6895; 0.0005 0.6654 0.9367; 0.1642 0.9165 0.9445; 0.3295 0.0034 0.1956; 0.5016 0.2427 0.1910; 0.3304 0.1911 0.4303; 0.5262 0.4069 0.4392; 0.3293 0.9940 0.7078; 0.4991 0.2213 0.6792; 0.3325 0.1675 0.9424; 0.4961 0.4160 0.9631; 0.3333 0.5023 0.2054; 0.4795 0.7634 0.1759; 0.3333 0.6993 0.4333; 0.5265 0.9086 0.4289; 0.3148 0.5102 0.6921; 0.4996 0.7503 0.6961; 0.3302 0.6664 0.9407; 0.5009 0.9201 0.9416; 0.6706 0.9996 0.1860; 0.8362 0.2460 0.1882; 0.6725 0.1609 0.4369; 0.8345 0.4129 0.4384; 0.6695 0.9941 0.6885; 0.8321 0.2490 0.6886; 0.6668 0.1671 0.9378; 0.8346 0.4144 0.9386; 0.6714 0.4800 0.1852; 0.8552 0.7625 0.1811; 0.6691 0.6650 0.4602; 0.8353 0.9135 0.4383; 0.6877 0.5086 0.6897; 0.8380 0.7531 0.6934; 0.6677 0.6669 0.9455; 0.8344 0.9192 0.9373"}}, "run_times": ["one phase's search with PET-MAD, and its r²SCAN+rVV10 relaxations in our DFT code (96 atoms): 164 s on 4 vCPUs (AMD EPYC).", "one phase's search with PET-MAD, and its r²SCAN+rVV10 relaxations in our DFT code (96 atoms): 156 s on 8 vCPUs (AMD EPYC).", "one phase's r²SCAN+rVV10 relaxations in our DFT code as a clamped film, with starts and steps from PET-MAD (96 atoms): 158 s on 8 vCPUs (AMD EPYC).", "one route's r²SCAN+rVV10 relaxations and elastic bands in our DFT code, with starts and steps from PET-MAD (96 atoms): 1,039 s on 8 vCPUs (Intel Xeon).", "r²SCAN+rVV10 single points in our DFT code, with a search for lower electronic states and Bader charges (96 atoms): 1,511 s on 8 vCPUs (Intel Xeon).", "the phases, bands and saddle relaxed again in r²SCAN, in our DFT code, with steps from PET-MAD (96 atoms): 1,177 s on 8 vCPUs (Intel Xeon).", "r²SCAN single points in our DFT code, with a search for lower electronic states (96 atoms): 330 s on 8 vCPUs (Intel Xeon).", "the phases, bands and saddle relaxed again in PBEsol, in our DFT code, with steps from PET-MAD (96 atoms): 282 s on 8 vCPUs (AMD EPYC).", "PBEsol single points in our DFT code, with a search for lower electronic states (96 atoms): 262 s on 8 vCPUs (AMD EPYC).", "the phases, bands and saddle relaxed again in LDA, in our DFT code, with steps from PET-MAD (96 atoms): 425 s on 8 vCPUs (AMD EPYC).", "LDA single points in our DFT code, with a search for lower electronic states (96 atoms): 151 s on 8 vCPUs (Intel Xeon).", "HSE06 single points in our DFT code, with a search for lower electronic states (96 atoms): 1,976 s on 16 vCPUs (AMD EPYC)."]}